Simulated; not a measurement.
{"formula": "CsNaAg2Po2", "space_group": "P-3m1", "property": "electric field gradients and quadrupole couplings", "method": {"name": "r²SCAN+rVV10", "program": "dft", "known_error": "In our tests on 74 crystals, 83 quadrupole couplings of various elements lay typically 10% from the measured ones, and within 25% four times in five, though small ones can be far off."}, "notes": ["The gradients are for atoms at rest. Vzz is the tensor's principal value of largest size. A coupling is the size of eQVzz/h, for the isotope's tabulated quadrupole moment Q (Stone, IAEA, INDC(NDS)-0833, 2021).", "Spin–orbit coupling is left out, which can move the gradients at and beside Po. In our tests it moved some heavy elements' by next to nothing, and Bi's in Bi₂Se₃ by over half.", "We haven't compared a gradient at Po with measurement, so the known error doesn't cover it.", "The remaining notes are on the crystal's structure and ground state.", "Nearly all the compounds of Po from which the hull is built are copies of like elements' compounds, so a missing competing phase is likelier than usual.", "Without spin–orbit coupling, the gap in r²SCAN+rVV10 of a compound of Pb, Bi or Po can be far wider than the real one, as it is in PbTe and Bi₂Te₃.", "With spin–orbit coupling a gap in r²SCAN+rVV10 is usually too narrow, so it needn't be nearer the real one than the gap without."], "values": {"sites": {"Cs": {"Vzz_1e21_V_per_m2": -3.99, "asymmetry": 0.0, "isotope": "133Cs", "quadrupole_coupling_size_MHz": 0.331, "highest_NQR_line_MHz": 0.071}, "Na": {"Vzz_1e21_V_per_m2": 0.3, "asymmetry": 0.0, "Vzz_axis": "along c", "isotope": "23Na", "quadrupole_coupling_size_MHz": 0.753, "highest_NQR_line_MHz": 0.376}, "Ag": {"Vzz_1e21_V_per_m2": 4.16, "asymmetry": 0.0}, "Po": {"Vzz_1e21_V_per_m2": -26.8, "asymmetry": 0.0}}}, "structure": {"cell": {"a": 4.944, "c": 9.112}, "sites": [["Cs", "1a", 0, 0, 0], ["Na", "1b", 0, 0, 0.5], ["Ag", "2d", "1/3", "2/3", 0.3588], ["Po", "2d", "1/3", "2/3", 0.7113]], "relaxed_in": "r²SCAN+rVV10", "starting_structure": "a guess, made by putting other elements into another crystal's structure, with its cell estimated from like compounds, by learned potentials and a fit to DFT's volumes"}, "ground_state": {"method": "r²SCAN+rVV10", "program": "dft", "energy_above_hull_meV_per_atom": 15, "magnetic_order": "none"}, "run_times": {"this_property": ["r²SCAN+rVV10 single point with electric field gradients (6 atoms, 243 k-points): 21 s on 4 vCPUs (Intel Xeon)."]}}